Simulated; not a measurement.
{"reaction": "Zr(MeCp)(OtBu)3 → Zr(MeCp)(OtBu)2 + OtBu", "what": "Loss of OtBu from tris(tert-butoxo)(methylcyclopentadienyl)zirconium as a radical, in the gas", "ligands": {"MeCp": "methylcyclopentadienyl", "OtBu": "tert-butoxo"}, "about": "Each species is calculated as one uncharged molecule in vacuum, in its lowest form found, whatever its form in a real solid, liquid or vapour. Molecules are chosen to fill series, and some have never been made.", "series": ["Loss of OtBu from M(MeCp)(OtBu)3 as a radical, in the gas", "Loss of X from Zr(MeCp)X3 as a radical, in the gas", "Loss of OtBu from Zr(OtBu)3Z as a radical, in the gas"], "method": {"program": "The DFT code, in Gaussian basis sets, with all electrons and scalar relativity (X2C).", "structures": "Shapes, conformers and spins were searched with the learned potential OrbMol-v2. The lowest few of each spin were then relaxed in PBE0-D3(BJ), which also gave the harmonic vibrations. That used x2c-TZVPPall on C and H, and the energies' basis on other atoms.", "energies": "Single points on those structures, each with a search for lower electronic states, in x2c-TZVPPall (quadruple zeta from K on) with added diffuse functions, and with no counterpoise correction. Open shells are unrestricted, and so is a singlet where that lowers it. Each species has the spin that is lowest in ωB97M-V, which is the main method. ωB97M(2) is a double hybrid. Its second-order term can fail badly for a partly filled d shell, above all in the first row.", "thermal_terms": "An ideal gas at 1 bar, of rigid rotors with PBE0-D3(BJ)'s unscaled harmonic vibrations. The entropy of modes under about 100 cm⁻¹ is damped by Grimme's formula. Only one conformer counts, so entropies and free energies of floppy molecules are rough. All the methods share these terms, and the spin–orbit shift.", "charges_and_bond_orders": "Intrinsic charges and spin populations come from the DFT code's own form of intrinsic atomic orbitals, and bond orders are Wiberg–Mayer indices in similar orbitals.", "spin_orbit_coupling": "Its shift is that of self-consistent two-component PBE0, in a triple-zeta basis with spin–orbit core potentials on heavy atoms. A light degenerate radical has its first-order lowering instead, and a free F, Cl or Br atom has its hydride's shift plus that lowering (an atom's from the DFT code's built-in PBE atom)."}, "check_against_measurements": "This reaction counts as unchecked, as the check had too few cases like it. On 30 measured transition metals' bond enthalpies (nearly all to F, Cl or methyl, and none of them to Zr or Hf), ωB97M-V is off by a mean of 18 kJ/mol (4.8%), and passes the marks that were set beforehand.", "check_of_the_search": "Of 139 random reactions that were searched again, with 2.5 times the effort and other random starts, 0 of 263 species and 2 of 32 saddles came out over 4 kJ/mol lower. The largest fall in a barrier was 41 kJ/mol (13%). The reaction enthalpies moved by a mean of 0.1 kJ/mol (0.04%). That leaves out 1 whose repeat hadn't ended.", "products_less_reactants": {"enthalpy_at_298_K_kJ_per_mol": {"ωB97M-V": 456.4, "PBE0-D3(BJ)": 436.3, "r²SCAN-D4": 432.8, "ωB97M(2)": 459.7}, "agreement": "The 4 values agree on its sign. They span 27 kJ/mol, or 6% of ωB97M-V's.", "its_parts_kJ_per_mol": {"ωB97M-V electronic energy": 465.8, "spin–orbit shift": -0.8, "PBE0-D3(BJ) zero-point energy": -8.5, "heating to 298 K": -0.1}, "PBE0-D3(BJ)_entropy_at_298_K_J_per_mol_K": 196, "ωB97M-V_Gibbs_energy_at_1_bar_kJ_per_mol": {"298 K": 398, "500 K": 355, "700 K": 313}, "D3(BJ)_dispersion's_part_of_PBE0's_value_kJ_per_mol": 28.7}, "the_broken_bond_in_PBE0-D3(BJ)": {"ligand": "OtBu", "distances_Å": {"Zr–O": 1.937}, "bond_order": 0.95, "relaxed_force_constant_N_per_m": 302, "ligand's_intrinsic_charge_e": -0.39, "ligand's_Bader_charge_e": -0.66, "electronic_energy_to_part_the_unrelaxed_fragments_kJ_per_mol": 492, "their_relaxation_afterwards_kJ_per_mol": {"the rest": -41, "the ligand": -5}}, "ceilings_on_the_rate": {"method": "A rough ceiling, as no path was searched: the equilibrium constant, times the rate at which the two products would rejoin if every collision of hard spheres 5 Å across did so, and at most kT/h. A barrier to rejoining, a change of spin or the need to line up makes the real rate lower, perhaps by powers of ten. It's the forward rate alone, in the high-pressure limit, so a small molecule at a reactor's pressure can be far slower, and a surface far faster. The rates aren't checked against measurements, and an error of 10 kJ/mol changes one 8-fold at 300 °C. The methods share their entropies, whose error can be tenfold too, and isn't in the spread.", "200 °C": {"log10_of_the_rate_per_s": {"ωB97M-V": -30.2, "PBE0-D3(BJ)": -28.0, "r²SCAN-D4": -27.6, "ωB97M(2)": -30.5}, "spread_across_methods_in_powers_of_ten": 3.0, "in_ωB97M-V": {"set_by": "the products' parting", "ΔH_kJ_per_mol": 455, "log10_of_the_prefactor_of_exp(−ΔH/RT)_per_s": 20.0}}, "300 °C": {"log10_of_the_rate_per_s": {"ωB97M-V": -21.3, "PBE0-D3(BJ)": -19.5, "r²SCAN-D4": -19.2, "ωB97M(2)": -21.6}, "spread_across_methods_in_powers_of_ten": 2.5, "in_ωB97M-V": {"set_by": "the products' parting", "ΔH_kJ_per_mol": 453, "log10_of_the_prefactor_of_exp(−ΔH/RT)_per_s": 20.0}}, "400 °C": {"log10_of_the_rate_per_s": {"ωB97M-V": -15.1, "PBE0-D3(BJ)": -13.6, "r²SCAN-D4": -13.3, "ωB97M(2)": -15.4}, "spread_across_methods_in_powers_of_ten": 2.1, "in_ωB97M-V": {"set_by": "the products' parting", "ΔH_kJ_per_mol": 452, "log10_of_the_prefactor_of_exp(−ΔH/RT)_per_s": 20.0}}}, "species": [{"species": "Zr(MeCp)(OtBu)3", "name": "tris(tert-butoxo)(methylcyclopentadienyl)zirconium", "formula": "C18H34O3Zr", "spin": "singlet", "starts_relaxed": {"by the learned potential": 48, "by DFT, until clearly higher": 2}, "in_PBE0-D3(BJ)": {"bonds_to_the_centre": [{"ligand": "MeCp", "count": 1, "binds": "by 5 of its 5 possible donor atoms", "distances_Å": {"Zr–C": [2.549, 2.551, 2.553, 2.553, 2.579]}, "sum_of_those_bonds'_orders": 0.98, "ligand's_intrinsic_charge_e": -0.4}, {"ligand": "OtBu", "count": 2, "distances_Å": {"Zr–O": 1.925}, "bond_order": 0.99, "relaxed_force_constant_N_per_m": 355, "ligand's_intrinsic_charge_e": -0.36}, {"ligand": "OtBu", "count": 1, "distances_Å": {"Zr–O": 1.937}, "bond_order": 0.95, "relaxed_force_constant_N_per_m": 302, "ligand's_intrinsic_charge_e": -0.39}], "angles_degrees": {"MeCp–Zr–O": [113, 114, 115], "O–Zr–O": [104, 105]}, "centre's_charge_e": {"intrinsic": 1.51, "Bader": 2.51}, "dipole_moment_D": 0.37, "highest_filled_level_eV": -6.45, "orbital_gap_eV": 6.16, "zero_point_energy_kJ_per_mol": 1280.6, "entropy_at_298_K_J_per_mol_K": 779, "strongest_harmonic_infrared_bands_[cm⁻¹,km/mol]": [[1052, 238], [1062, 466], [1226, 696], [1261, 274], [3130, 256]], "atoms_Å": "Zr 0.000 0.000 0.000; C 0.557 0.686 -2.391; C 1.207 -0.554 -2.210; C 2.678 -0.793 -2.231; C 0.201 -1.528 -2.033; C -1.061 -0.898 -2.141; C -0.841 0.471 -2.364; H 1.049 1.638 -2.532; H 3.023 -0.976 -3.253; H 3.225 0.065 -1.841; H 2.945 -1.661 -1.628; H 0.372 -2.578 -1.845; H -2.022 -1.379 -2.040; H -1.602 1.230 -2.465; C -1.767 -3.481 0.750; C -2.008 -2.172 1.491; C -1.730 -2.345 2.978; C -3.434 -1.685 1.268; O -1.128 -1.201 0.997; H -1.950 -3.353 -0.318; H -0.733 -3.803 0.886; H -2.426 -4.269 1.120; H -0.700 -2.672 3.133; H -2.399 -3.086 3.421; H -1.870 -1.395 3.498; H -3.585 -0.730 1.773; H -4.161 -2.403 1.654; H -3.622 -1.543 0.202; C 4.001 0.089 1.484; C 2.665 -0.568 1.804; C 2.809 -2.085 1.829; C 2.132 -0.065 3.141; O 1.751 -0.224 0.799; H 4.373 -0.263 0.520; H 4.746 -0.140 2.248; H 3.880 1.173 1.431; H 3.173 -2.444 0.865; H 1.839 -2.547 2.025; H 3.509 -2.404 2.604; H 1.993 1.017 3.104; H 1.166 -0.527 3.355; H 2.818 -0.301 3.956; C -0.497 3.922 -0.472; C -1.036 3.076 0.675; C -0.521 3.600 2.009; C -2.559 3.063 0.659; O -0.582 1.761 0.522; H -0.822 4.960 -0.381; H -0.851 3.534 -1.429; H 0.594 3.899 -0.473; H -0.851 4.627 2.184; H 0.570 3.578 2.023; H -0.887 2.973 2.823; H -2.922 2.667 -0.291; H -2.936 2.427 1.462; H -2.965 4.068 0.792"}}, {"species": "Zr(MeCp)(OtBu)2", "name": "bis(tert-butoxo)(methylcyclopentadienyl)zirconium", "formula": "C14H25O2Zr", "spin": "doublet", "⟨S²⟩_in_ωB97M-V": 0.752, "starts_relaxed": {"by the learned potential": 40, "by DFT, until clearly higher": 2}, "in_PBE0-D3(BJ)": {"bonds_to_the_centre": [{"ligand": "MeCp", "count": 1, "binds": "by 5 of its 5 possible donor atoms", "distances_Å": {"Zr–C": [2.491, 2.493, 2.495, 2.54, 2.557]}, "sum_of_those_bonds'_orders": 1.14, "ligand's_intrinsic_charge_e": -0.41}, {"ligand": "OtBu", "count": 2, "distances_Å": {"Zr–O": 1.928}, "bond_order": 1.01, "relaxed_force_constant_N_per_m": 359, "ligand's_intrinsic_charge_e": -0.36}], "angles_degrees": {"MeCp–Zr–O": [121, 125], "O–Zr–O": [114]}, "centre's_charge_e": {"intrinsic": 1.12, "Bader": 1.96}, "centre's_intrinsic_spin_population": 0.99, "dipole_moment_D": 0.33, "highest_filled_level_eV": -4.11, "orbital_gap_eV": 3.15, "zero_point_energy_kJ_per_mol": 950.9, "entropy_at_298_K_J_per_mol_K": 652, "strongest_harmonic_infrared_bands_[cm⁻¹,km/mol]": [[1059, 472], [1074, 151], [1227, 416], [1246, 180], [3134, 221]], "atoms_Å": "Zr 0.000 0.000 0.000; C -0.897 -2.118 -0.967; C -1.814 -1.801 0.070; C -3.255 -1.459 -0.106; C -1.115 -1.885 1.286; C 0.225 -2.264 1.021; C 0.347 -2.438 -0.374; H -1.136 -2.168 -2.019; H -3.638 -0.902 0.750; H -3.417 -0.856 -1.001; H -3.858 -2.366 -0.207; H -1.528 -1.665 2.261; H 0.995 -2.436 1.758; H 1.247 -2.715 -0.902; C -2.427 1.752 2.654; C -1.890 2.368 1.368; C -1.071 3.614 1.677; C -3.033 2.703 0.419; O -1.052 1.436 0.740; H -3.075 2.452 3.185; H -1.600 1.477 3.311; H -3.002 0.852 2.429; H -0.238 3.361 2.335; H -1.681 4.376 2.166; H -0.664 4.033 0.755; H -3.711 3.434 0.863; H -3.601 1.802 0.181; H -2.638 3.115 -0.511; C 2.537 1.392 -2.900; C 2.834 0.878 -1.498; C 3.538 1.948 -0.675; C 3.678 -0.388 -1.561; O 1.616 0.573 -0.873; H 3.458 1.645 -3.429; H 2.005 0.631 -3.474; H 1.910 2.283 -2.847; H 2.912 2.840 -0.607; H 4.493 2.227 -1.125; H 3.724 1.582 0.336; H 4.645 -0.195 -2.030; H 3.851 -0.774 -0.555; H 3.162 -1.156 -2.142"}}, {"species": "OtBu", "name": "tert-butoxyl radical", "formula": "C4H9O", "smiles": "CC(C)(C)[O]", "spin": "doublet", "⟨S²⟩_in_ωB97M-V": 0.754}], "run_times": ["search over shapes, conformers and spins, with the learned potential OrbMol-v2, 3 runs (14 to 56 atoms): 17 to 545 s each on 4 vCPUs (AMD EPYC, Intel Xeon).", "PBE0-D3(BJ) relaxations and vibrations, in the DFT code (56 atoms): 1,203 s on 32 vCPUs (AMD EPYC).", "single points in four functionals, with PBE0's charges and bond orders, in the DFT code (56 atoms): 471 s on 32 vCPUs (AMD EPYC).", "PBE0-D3(BJ) relaxations and vibrations, in the DFT code (42 atoms): 2,438 s on 16 vCPUs (Intel Xeon).", "single points in four functionals, with PBE0's charges and bond orders, in the DFT code (42 atoms): 796 s on 16 vCPUs (AMD EPYC).", "PBE0-D3(BJ) relaxations and vibrations, in the DFT code (14 atoms): 50 s on 4 vCPUs (AMD EPYC).", "single points in four functionals, with PBE0's charges and bond orders, in the DFT code (14 atoms): 85 s on 4 vCPUs (AMD EPYC).", "PBE0 single points without and with spin–orbit coupling, in the DFT code, 2 runs (42 to 56 atoms): 82 to 502 s each on 16 vCPUs (AMD EPYC).", "PBE0 single points without and with spin–orbit coupling, in the DFT code (14 atoms): 50 s on 4 vCPUs (AMD EPYC).", "PBE0-D3(BJ) single points of the two unrelaxed fragments, in the DFT code (42 atoms): 55 s on 16 vCPUs (AMD EPYC)."]}